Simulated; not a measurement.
{"formula": "Li2PaTe3", "space_group": "C2/m", "property": "effective masses", "method": {"name": "r²SCAN+rVV10 without spin–orbit coupling or phonons, as the bare bands' conductivity masses, averaged over each edge's carriers at 300 K", "program": "The DFT code and BoltzTraP2 26.3.1"}, "notes": ["A carrier's mass is the harmonic mean over directions.", "The distance to the next band is the least at one k-point, among the states within 0.1 eV of the edge.", "The moments are held in their order, which a real crystal may have lost at 300 K. Another order, even of nearly the same energy, can halve or double a heavy mass.", "Values are capped at 50 mₑ. A heavier mass is only rough, and the interpolation's noise can make it far too light.", "In reality an actinide's 5f bands are much changed by spin–orbit coupling and by correlation, which are left out, so the figures for any edge that is made of them are only a rough guide.", "The remaining notes are on the crystal's structure and ground state.", "Few compounds of Pa have been made, so a missing competing phase is likelier than usual.", "A partly filled 5f shell has several states in r²SCAN, and a calculation can end in one that is up to 0.1 eV per atom above the lowest, with another gap and another ranking of the magnetic orders.", "With moments on an open 5f shell, the gap in r²SCAN+rVV10 was typically one to two thirds of HSE06's in our tests, both without spin–orbit coupling, which may narrow them.", "With spin–orbit coupling a gap in r²SCAN+rVV10 is usually too narrow, so it needn't be nearer the real one than the gap without.", "r²SCAN+rVV10 can choose the wrong magnetic order, or give one to a crystal that really has none."], "caution": "Some of these results are doubtful; see the notes after them.", "values": {"electron_mass_mₑ": 3.8, "electron_masses_by_direction_mₑ": {"at 12° from [101]": 2.7, "along b": 4.2, "at 13° from [10−1]": 5.9}, "electron_density_of_states_mass_mₑ": 4.2, "effective_density_of_conduction_states_at_300_K_per_cm3": 2.2e+20, "distance_to_the_next_conduction_band_of_its_spin_eV": 0.0, "hole_mass_mₑ": "over 50", "hole_masses_by_direction_mₑ": {"at 18° from the normal to the ab plane": "over 50", "at 18° from a": "over 50", "along b": "over 50"}, "hole_density_of_states_mass_mₑ": 31, "effective_density_of_valence_states_at_300_K_per_cm3": 4.4e+21, "distance_to_the_next_valence_band_of_its_spin_eV": 0.0}, "structure": {"cell": {"a": 7.544, "b": 13.073, "c": 7.406, "beta": 109.89}, "sites": [["Li", "2a", 0, 0, 0], ["Li", "2d", 0, 0.5, 0.5], ["Li", "4g", 0, 0.3274, 0], ["Pa", "4h", 0, 0.1661, 0.5], ["Te", "4i", 0.251, 0, 0.7583], ["Te", "8j", 0.2492, 0.1668, 0.2464]], "relaxed_in": "r²SCAN+rVV10", "starting_structure": "a calculated one from the Alexandria database"}, "ground_state": {"method": "r²SCAN+rVV10", "program": "dft", "energy_above_hull_meV_per_atom": 6, "magnetic_order": "antiferromagnetic"}, "notes_on_the_results": {"notes": ["Those differ slightly, which adds to the error of any difference between the runs, and can by itself fail a check.", "Holes: 430 mₑ at 18° from the normal to the ab plane, 650 at 18° from a and 720 along b, with a harmonic mean of 570. Their density-of-states mass, with all bands and valleys, is 31.2 mₑ. At the edge's own wavevector, the next band of its spin lies 0.01 eV lower. Among the states within 0.1 eV of the edge, that vertical distance falls to zero.", "The gap of these bands, 0.76 eV, is well under HSE06's, 1.93, so their edges may be other states than the real ones, or have other shapes.", "The magnetic cell is twice as large as the crystal's primitive cell. That folds the bands, so the next band can be the same one, brought from another wavevector.", "The remaining notes are on the crystal's structure and ground state.", "The ground state's moments on protactinium are the spins alone, without the orbital moments that spin–orbit coupling brings. The real moments on protactinium, and their order, may be quite different, or they may vanish.", "The ground state's band edges weren't searched for again with spin–orbit coupling, so its gap with that may be too wide."], "on_the_method": {"known_error": "We have no test on magnets or on bands as narrow as its electrons' and holes', whose masses depend strongly on the functional, and whose real carriers often hop as small polarons."}}, "run_times": {"this_property": ["r²SCAN+rVV10 single point with band energies, 2 runs (24 atoms, 60 k-points, bands at 32 k-points, spin-polarised): 75 to 99 s each on 16 vCPUs (Intel Xeon).", "r²SCAN+rVV10 single point with band energies, 6 runs (24 atoms, 60 k-points, spin-polarised): from 4.0 min (bands at 1 k-point) to 12 min (bands at 320 k-points) on 16 vCPUs (Intel Xeon), summing to 43 min.", "BoltzTraP2, band interpolation and Boltzmann transport (24 atoms, 20 bands, 220 irreducible k-points): 5 s on 4 vCPUs (AMD EPYC).", "Together these used 12 vCPU-hours."]}}